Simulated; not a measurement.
{"formula": "C2H14N2O16P4Sc2", "space_group": "P2/c", "property": "relaxed structure and formation energy", "method": {"name": "r²SCAN+rVV10", "program": "dft", "known_error": "On molecular and organic crystals with hydrogen in our tests, none with a Hubbard U, it put 14 formation energies 0.1 eV per atom below their measured enthalpies, and made volumes 5% too small, on average. Its competing phases and elements may have used any of our builds. Put on one zero, their energies agreed within 0.13 meV per atom in nine of ten, but about one magnetic run in fifty ended in another state."}, "notes": ["The hull is built from a list of measured and predicted phases of these elements, in the same method. Most of those were relaxed by a learned potential and then loosely by DFT, which in a few left the potential's cell as it was.", "In our tests the cohesive energies of 22 transition metals missed by 0.4 eV per atom on average, and a compound carries its elements' errors in proportion.", "The formation energy leaves out zero-point energy, which matters with so much hydrogen, and in our tests those of compounds rich in N–H bonds lay 0.06 to 0.19 eV per atom below their measured enthalpies.", "The groups are judged by their atoms' distances, and leave out bonds to metals.", "A label such as H1 counts that element's sites, in the structure's order.", "Our list of phases has no other structure of this formula, so none was compared.", "The gap in r²SCAN+rVV10 is typically 20 to 30% too narrow, by our tests."], "structure": {"cell": {"a": 9.35, "b": 9.072, "c": 9.912, "beta": 119.68}, "sites": [["N", "4g", 0.1375, 0.2056, 0.1946], ["H", "4g", 0.0578, 0.0132, 0.6694], ["H", "4g", 0.1024, 0.1165, 0.4268], ["H", "4g", 0.1193, 0.2359, 0.0868], ["H", "4g", 0.1371, 0.2997, 0.254], ["H", "4g", 0.2527, 0.1594, 0.2524], ["H", "4g", 0.3952, 0.4098, 0.1316], ["H", "4g", 0.4629, 0.2918, 0.4934], ["Sc", "2e", 0, 0.6185, 0.25], ["Sc", "2f", 0.5, 0.8924, 0.25], ["C", "4g", 0.0125, 0.0943, 0.18], ["P", "4g", 0.234, 0.3994, 0.5633], ["P", "4g", 0.3286, 0.1556, 0.9748], ["O", "4g", 0.1167, 0.3523, 0.6189], ["O", "4g", 0.1447, 0.4405, 0.3905], ["O", "4g", 0.1641, 0.2342, 0.9112], ["O", "4g", 0.3247, 0.4608, 0.1645], ["O", "4g", 0.3433, 0.048, 0.0979], ["O", "4g", 0.3521, 0.0854, 0.8484], ["O", "4g", 0.3614, 0.2792, 0.5891], ["O", "4g", 0.4719, 0.2756, 0.0605]], "relaxed_in": "r²SCAN+rVV10", "before_relaxation": {"source": "a measured one from the Crystallography Open Database", "space_group": "P2/c", "cell": {"a": 9.411, "b": 9.107, "c": 9.947, "beta": 119.97}, "sites": [["N", "4g", 0.1362, 0.2046, 0.1931], ["H", "4g", 0.0473, 0.0059, 0.6674], ["H", "4g", 0.0948, 0.1142, 0.4144], ["H", "4g", 0.1124, 0.2339, 0.0966], ["H", "4g", 0.1335, 0.2836, 0.2478], ["H", "4g", 0.238, 0.1637, 0.243], ["H", "4g", 0.3829, 0.4263, 0.132], ["H", "4g", 0.484, 0.2914, 0.4951], ["Sc", "2e", 0, 0.6175, 0.25], ["Sc", "2f", 0.5, 0.8936, 0.25], ["C", "4g", 0.0116, 0.093, 0.1797], ["P", "4g", 0.2322, 0.3984, 0.5639], ["P", "4g", 0.3287, 0.1569, 0.9728], ["O", "4g", 0.1139, 0.355, 0.6178], ["O", "4g", 0.1447, 0.4401, 0.3918], ["O", "4g", 0.1648, 0.2339, 0.9087], ["O", "4g", 0.3243, 0.4635, 0.1648], ["O", "4g", 0.3459, 0.0502, 0.0964], ["O", "4g", 0.3528, 0.087, 0.8472], ["O", "4g", 0.3574, 0.2772, 0.5911], ["O", "4g", 0.4692, 0.2775, 0.0569]]}}, "values": {"formation_energy_eV_per_atom": -1.733, "energy_above_hull_meV_per_atom": 28, "cohesive_energy_eV_per_atom": 4.88, "band_gap_eV": 5.72, "gap_is_direct": false, "least_direct_gap_eV": 5.73, "density_g_per_cm3": 2.44, "volume_Å3_per_atom": 9.13, "magnetic_order": "none", "covalent_groups_of_non_metals_per_formula_unit": {"C2H10N2": 1, "HPO4": 4}, "dimensions_of_bonding": 3, "is_polar": false, "nearest_neighbours_Å": {"H–O": 0.98, "N–H": 1.03, "H–C": 1.09, "P–O": 1.51, "Sc–O": 2.06}, "neighbours": {"N": "3 H (2 at 1.03 and 1 at 1.04 Å) and 1 C at 1.50 Å", "H1 and H2": "1 C at 1.09 Å", "H3 and H4": "1 N at 1.03 to 1.04 Å, facing 1 O at 1.84 to 1.98 Å (N–H···O 155 to 169°)", "H5": "1 N at 1.03 Å, facing 1 O at 2.32 Å (N–H···O 116°)", "H6 and H7": "1 O at 0.98 to 1.00 Å, facing 1 O at 1.65 to 1.73 Å (O–H···O 161 to 167°)", "Sc1 and Sc2": "6 O at 2.06 to 2.14 Å [ScO₆ octahedron, angles 81 to 99°]", "C": "2 H at 1.09 Å (108° apart), 1 N at 1.50 Å and 1 C at 1.52 Å (N–C–C 112°)", "P1 and P2": "4 O at 1.51 to 1.60 Å", "O1, O2, O3, O5, O6 and O7": "1 P at 1.51 to 1.54 Å and 1 Sc at 2.06 to 2.14 Å (P–O–Sc 137 to 153°)", "O4 and O8": "1 H at 0.98 to 1.00 Å and 1 P at 1.58 to 1.60 Å"}, "lowest_mixture_of_other_formulas": [{"formula": "NH4H2PO4", "space_group": "Fdd2", "share_of_atoms": 0.6, "formation_energy_eV_per_atom": -1.296, "structure_is_from": "the Materials Project"}, {"formula": "ScPO4", "space_group": "I4_1/amd", "share_of_atoms": 0.3, "formation_energy_eV_per_atom": -3.225, "structure_is_from": "the Materials Project"}, {"formula": "CH4", "space_group": "I-43m", "share_of_atoms": 0.062, "formation_energy_eV_per_atom": -0.258, "structure_is_from": "the Materials Project"}, {"formula": "C", "share_of_atoms": 0.037}], "energy_above_that_mixture_meV_per_atom": 28}, "measured": ["Measured at 173 K: a = 9.411 Å, b = 9.107 Å, c = 9.947 Å and β = 119.97° (Bull et al., Chemistry of Materials, 2003; COD 4000300). The relaxed volume is 1.1% smaller. In the measured cell, the relaxed fractional coordinates put every atom but H within 0.06 Å of its measured place, and every H within 0.20 Å. A measured place of H is often rough, above all where it was found with X-rays, which hardly see H and put it too near the atom that it is bonded to.", "Measured: volume 9.23 Å³/atom (173 K, diffraction)."], "notes_on_the_results": {"notes": ["DFT reaches this structure both by itself and after a learned potential has taken the relaxation's first steps. No distortion of lower symmetry was looked for, except any that an order of spins or orbitals brings, so the crystal may be unstable against one.", "Through its 6 O, each Sc shares corners with 6 P. Through its 4 O, each P shares corners with 3 Sc. That count leaves out N and C.", "The formation energy is relative to N₂ molecules, H₂ molecules, hcp Sc (ferromagnetic in r²SCAN+rVV10, unlike the real metal; the moments lower that metal by about 40 meV per Sc atom), graphite, black P (measured enthalpies usually start from red P or else from white P, which lies higher) and O₂ molecules.", "The relaxed crystal is itself among the listed phases, and the Materials Project or the COD lists a sample in its space group.", "No moments survive from a start with parallel spins.", "The band gap is indirect, from a point near k = (0.06, 0.44, −0.44) to Γ. The least direct gap lies at a point near k = (0.32, 0, −0.33). Here k is in the reciprocal axes of the conventional cell."]}, "run_times": {"relaxation_and_ground_state": ["The learned potential PET-MAD, first guess at the structure, which DFT may not use (80 atoms): 30 s on 4 vCPUs (AMD EPYC).", "r²SCAN+rVV10 single point, 2 runs (80 atoms, 16 k-points, spin-polarised): 16 to 17 s each on 16 vCPUs (AMD EPYC).", "r²SCAN+rVV10 relaxation, 4 runs (80 atoms): from 21 s (12 k-points, 5 steps) to 33 s (16 k-points, 9 steps) on 16 vCPUs (AMD EPYC), summing to 1.8 min.", "r²SCAN+rVV10 single point with band energies, 3 runs (80 atoms, 16 k-points): from 11 s (bands at 10 k-points) to 39 s (bands at 60 k-points) on 16 vCPUs (AMD EPYC), summing to 76 s.", "Together these used 60 vCPU-minutes."]}}